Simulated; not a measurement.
{"title": "NF₃ breaking the Si–O back bond of (*O)₂SiF₂, on α-quartz SiO₂(0001) with 9.7 F per nm²", "sort": "cleavage of a back bond", "process": "chemical etching, by neutral molecules or atoms in a vacuum, with no ions, light or solvent", "equation": "(*O)₂SiF₂ + NF₃(g) → (*O)SiF₃ + *ONF₂", "notation": "A star marks an atom that is bound to the rest of the solid, a dot a dangling bond, and (g) one molecule or atom in the gas.", "surface": "α-quartz SiO₂(0001) with 9.7 F per nm².", "molecules": ["NF₃, nitrogen trifluoride"], "series": [{"series": "A molecule breaks one of a surface atom's bonds (the proton's relay: none; the surface: α-quartz SiO₂(0001) with 9.7 F per nm²; the site: 1; the bond: to *O (a back bond); the atom's end groups: F₂; the atom's bonds to the solid: 2)", "what_changes": "the etchant", "here": "NF₃"}, {"series": "A molecule breaks one of a surface atom's bonds (the etchant: NF₃; the proton's relay: none; the atom's end groups: F₂; the atom's bonds to the solid: 2; the kind of bond: one to the solid)", "what_changes": "the surface and its site", "here": "α-quartz SiO₂(0001) with 9.7 F per nm²; site 1; (*O)₂SiF₂; bond to *O (a back bond)"}, {"series": "A molecule breaks one of a surface atom's bonds (the etchant: NF₃; the proton's relay: none; the surface: α-quartz SiO₂(0001) with 9.7 F per nm²; the site: 1; the atom's end groups at first: F₂; the kind of bond: one to the solid; the earlier steps' gas: HF)", "what_changes": "the number of earlier steps on that atom", "here": "0, (*O)₂SiF₂, bond to *O (a back bond)"}], "method": {"slab": "The slab was cut from the bulk crystal, with five planes of Si. Its lowest layers are held at the bulk's places, and their cut bonds are capped with OH. Its top was annealed with the learned potential PET-MAD-S 1.6, and r²SCAN+rVV10 then chose among several forms. For this record DFT relaxed all but the 56 held atoms of the slab's 133 (Si₃₅H₁₄O₇₀F₁₄), in a periodic cell of 12.88 by 12.88 Å at 120° (1.44 nm²) that is 25 Å high. The cell's sides and the held atoms' places were set beforehand, with our DFT code, another plane-wave PAW code.", "dft": "Plane-wave PAW DFT in VASP 6.6.1, with a cutoff of 500 eV, the Γ point alone, Gaussian smearing of 0.01 eV and a dipole correction. Each gas is one molecule in a box, at the same cutoff. The PAW datasets are VASP's F_GW_new, H_GW, N_GW_new, O_GW_new and Si, whose projectors are applied in real space on slabs. Structures were converged on r²SCAN+rVV10's own forces, to 0.03 eV/Å unless a doubt says otherwise, by our optimiser, in which a learned potential only chooses the next point. Each energy is then a single point from a fresh start, with its total moment held at a whole number. Where a closed shell on a slab had orbitals that polarise easily, or a narrow gap, a start with opposed moments was tried too, and a triplet if that won, if the gap was narrow or, in r²SCAN+rVV10, if one atom had filled and empty levels close together. A molecule with a small gap was tried at other total moments. Other methods began from r²SCAN+rVV10's moments, and on a slab kept an open shell's total. The lowest state is given, and that search can miss a lower one. The values in HSE06-D3(BJ), rev-vdW-DF2 and RPBE are such single points on r²SCAN+rVV10's structures, and not those methods' own minima or saddles. RPBE has no dispersion term, so can put a state that dispersion binds, as it does a large adsorbed molecule, far too high. Short launches in RPBE start each run, seed its spins, and print the charges of r²SCAN+rVV10's orbitals, which they then hold still. Their energies and forces, of which VASP can warn, aren't used. HSE06's exact exchange is on VASP's coarser grid (PRECFOCK = Fast), which by an estimate puts about 1% of such cases off by 0.02 to 0.05 eV, or over 10% of a small value.", "search": "Paths were searched with the potential PET-MAD (PET-MAD-S 1.6, learned from r²SCAN without spin), with D3(BJ) added. From 2 choices of reacting atoms it relaxed 112 poses with the bonds half made, tried to climb from 16 of them to saddles, and drove the bonds from 10 other starts, and found 10 paths, repeats included. One of the lowest paths was then tried in DFT. Each saddle has a negative curvature in DFT, and was followed down on both sides. A lower path, or another reaction altogether, may exist. Any barrier between the gas and the path's start wasn't searched for in DFT. Beside those counts, a second search from 39 new starts, with another learned potential, offered DFT no further path. Paths that begin after some other reaction were refused. The lowest product was also sought by a second search, from new starts.", "clusters": "A value “on a cluster” is the slab's in HSE06-D3(BJ), plus the named method's less HSE06-D3(BJ)'s on H4F5NO2Si2, which is cut from each structure around the reacting atoms, with H on its 4 cut bonds. A gas is its own cluster. Those runs are PySCF's, all-electron and scalar-relativistic (X2C), with density fitting and no counterpoise correction. The functionals are in x2c-TZVPPall with added diffuse functions, and the VV10 and rVV10 terms are evaluated on densities that were converged without them. CCSD(T) is on restricted Hartree–Fock orbitals in x2c-TZVPPall, with a frozen core, and without the empty natural orbitals that MP2 and HSE06 hardly fill. MP2 adds those orbitals and the step to x2c-QZVPPall with diffuse functions, without extrapolating. Whatever the cluster leaves out, such as most of a molecule's binding by dispersion, stays the hybrid's. As a test of the cut, the change from r²SCAN+rVV10 to HSE06-D3(BJ) in the reaction energy differs by 0.21 eV between cluster and slab, or 88% of that value. In six steps of deposition, ωB97M-V's values on a cluster lay a mean 0.07 eV (6%) from its values on the whole slab in our DFT code, mostly binding more, and 0.19 eV (25%) for one adsorption.", "zero_point_terms": "They are harmonic, from the vibrations of 10 atoms at and around the reacting bonds, with all the others held. DFT's are from central differences of 0.03 Å, which soften the turning of an X–H, so that a free H₂'s or HF's reads up to about 200i cm⁻¹. "}, "known_errors": ["Where 17 saddles from the same search were set against experiments, mostly for small molecules on silicon and metals, r²SCAN+rVV10's energy from the gas was off by 0.38 eV on average (70% of their mean size), and too low in 16. Against seven measured activation energies of eliminations from silanes, halodisilanes and germanes in the gas, r²SCAN+rVV10 with zero-point terms was off by 0.18 eV on average (8%), and missed our mark on the changes between like reactions (0.28 eV off, or about 100% of their mean size). On those molecules ωB97M-V (7%) and CCSD(T) (5%) met our marks. The highest step of one atom's removal didn't predict the measured activation energies of eight whole etches of Si and SiO₂, and missed our mark. Three of those, all by halogens or their atoms, had a stage for which no path to a stable product was found, and the other five were off by 0.8 eV on average (about 80%). These checks, and any counts of repeated searches, are from calculations in our DFT code, another code. The quickest 26 of 28 steps that were searched afresh in both codes had the same sort of outcome, though in one a search found only a part of the path. Their r²SCAN+rVV10 barriers and other energies differed by a mean 0.018 eV (under 2%), and by at most 0.05 eV but for two reaction energies (0.13 and 0.28 eV), whose searches probably found different products. The other 2 weren't compared.", "In a random 44 steps with a whole barrier, a harder search from another seed moved that by a mean 0.04 eV (3%), and lowered no highest saddle by over 0.05 eV, but in two it found only a barrier 0.3 or 0.5 eV (5 or 48%) higher. Of eight with a partial or stray path, it lowered one by 1.05 eV (75% of those barriers' mean). Of 11 with no barrier, it gave a saddle in one. ", "Energies are electronic ones, extrapolated to no smearing, with no zero-point, thermal or entropy terms and no spin–orbit coupling. They hold for this slab and coverage, and the slab's size wasn't varied for this case."], "doubts": ["In this step both of the molecule's halves form new bonds. A step in which one atom is taken and the rest escapes as a radical wasn't searched, and may be easier."], "reacting_bonds": {"mechanism_searched": "The reacting Si atom gains F, and the O atom from which it parts gains NF₂.", "site_and_mechanism": "directly", "bonds_to_form": ["Si85–F135", "O78–N134"], "bonds_to_break": ["F135–N134", "Si85–O78"]}, "outcome": "One saddle was found on the path.", "values": [{"quantity": "barrier", "definition": "The energy of the saddle less that of the path's start.", "eV": {"r²SCAN+rVV10": 2.11, "CCSD(T) on a cluster": null, "HSE06-D3(BJ)": 2.72, "rev-vdW-DF2": 2.06, "RPBE": 2.68, "ωB97M-V on a cluster": null}, "agreement": "The slab's 3 methods with dispersion span 0.66 eV, or 31% of r²SCAN+rVV10's value.", "zero_point_term_to_add_eV": {"r²SCAN+rVV10": -0.03}}, {"quantity": "saddle's energy from the gas", "definition": "The energy of the saddle less that of the reactants apart. It's negative where the saddle lies below the gas's level.", "eV": {"r²SCAN+rVV10": 1.9, "CCSD(T) on a cluster": null, "HSE06-D3(BJ)": 2.6, "rev-vdW-DF2": 1.91, "RPBE": 2.79, "ωB97M-V on a cluster": null}, "agreement": "The slab's 3 methods with dispersion agree on the sign, and span 0.70 eV, or 37% of r²SCAN+rVV10's value. RPBE, without dispersion, has the same sign as r²SCAN+rVV10.", "zero_point_term_to_add_eV": {"r²SCAN+rVV10": -0.01}}, {"quantity": "reverse barrier", "definition": "The energy of the saddle less that of the path's end.", "eV": {"r²SCAN+rVV10": 1.65, "CCSD(T) on a cluster": null, "HSE06-D3(BJ)": 2.09, "rev-vdW-DF2": 1.43, "RPBE": 1.46, "ωB97M-V on a cluster": null}, "agreement": "The slab's 3 methods with dispersion span 0.66 eV, or 40% of r²SCAN+rVV10's value.", "zero_point_term_to_add_eV": {"r²SCAN+rVV10": -0.07}}, {"quantity": "largest rise", "definition": "Each method's own largest rise from one state to a later one, between the reactants and the products, among the states that it calculated. In r²SCAN+rVV10 it's from the path's start to the saddle.", "eV": {"r²SCAN+rVV10": 2.11, "CCSD(T) on a cluster": null, "HSE06-D3(BJ)": 2.72, "rev-vdW-DF2": 2.06, "RPBE": 2.79, "ωB97M-V on a cluster": null}, "agreement": "The slab's 3 methods with dispersion span 0.66 eV, or 31% of r²SCAN+rVV10's value.", "zero_point_term_to_add_eV": {"r²SCAN+rVV10": -0.03}}, {"quantity": "adsorption energy", "definition": "The energy of the path's start less that of the reactants apart. It's negative where the gas binds, before it reacts. Only places near the reacting sites were searched.", "eV": {"r²SCAN+rVV10": -0.22, "CCSD(T) on a cluster": -0.12, "HSE06-D3(BJ)": -0.12, "rev-vdW-DF2": -0.15, "RPBE": 0.1, "ωB97M-V on a cluster": -0.13}, "agreement": "The slab's 3 methods with dispersion agree on the sign, and span 0.10 eV, or 45% of r²SCAN+rVV10's value. RPBE, without dispersion, has the opposite sign to r²SCAN+rVV10.", "zero_point_term_to_add_eV": {"r²SCAN+rVV10": 0.02}}, {"quantity": "reaction energy", "definition": "The energy of the path's end less that of the reactants apart. It's negative where the step releases energy. The product is the minimum in which this path ends, and may not be the lowest.", "eV": {"r²SCAN+rVV10": 0.24, "CCSD(T) on a cluster": 0.43, "HSE06-D3(BJ)": 0.51, "rev-vdW-DF2": 0.48, "RPBE": 1.32, "ωB97M-V on a cluster": 0.45}, "agreement": "The slab's 3 methods with dispersion agree on the sign, and span 0.27 eV, or 112% of r²SCAN+rVV10's value. RPBE, without dispersion, has the same sign as r²SCAN+rVV10.", "zero_point_term_to_add_eV": {"r²SCAN+rVV10": 0.06}}, {"quantity": "reaction energy to the lowest product found", "definition": "The same equation's energy, to the lowest product of a separate search over sites and conformers, which a learned potential proposed and DFT relaxed. No path to that product was calculated. This case's series take this value. Its route or site: directly.", "eV": {"r²SCAN+rVV10": 0.1, "HSE06-D3(BJ)": 0.43, "rev-vdW-DF2": 0.33, "RPBE": 1.19}, "agreement": "The slab's 3 methods with dispersion agree on the sign, and span 0.33 eV. RPBE, without dispersion, has the same sign as r²SCAN+rVV10."}], "rate_constants": {"about": "log₁₀ of rates in s⁻¹ over one saddle at one site, by harmonic transition-state theory. Each takes its method's energies, and r²SCAN+rVV10's quantum vibrations of the atoms that the zero-point terms cover, with those under 50 cm⁻¹ raised to that. The spread is that of the methods with dispersion. It isn't the whole error, since tunnelling, other paths, anharmonic motion and the other atoms' entropy are left out. None is given where a barrier is too low for the theory, or from a molecule that the method binds by under 3kT. They haven't been checked against measurements, and aren't rates of growth or etching.", "tables": [{"of": "From the gas over the saddle. It's for a free site and an ideal gas at 1 Torr, and holds while adsorbed molecules mostly desorb again. None is given where they would mostly fill the site.", "rates": [{"celsius": 25, "log10_per_second": {"r²SCAN+rVV10": -31.5, "HSE06-D3(BJ)": -43.4, "rev-vdW-DF2": -31.6, "RPBE": -46.5}, "spread_in_decades": 11.9}, {"celsius": 250, "log10_per_second": {"r²SCAN+rVV10": -17.4, "HSE06-D3(BJ)": -24.2, "rev-vdW-DF2": -17.5, "RPBE": -26.0}, "spread_in_decades": 6.8}, {"celsius": 600, "log10_per_second": {"r²SCAN+rVV10": -9.7, "HSE06-D3(BJ)": -13.8, "rev-vdW-DF2": -9.8, "RPBE": -14.8}, "spread_in_decades": 4.1}]}, {"of": "From the path's start over the saddle. The molecule can desorb instead, so this doesn't rank gases by how readily they react.", "rates": [{"celsius": 25, "log10_per_second": {"r²SCAN+rVV10": -24.2, "HSE06-D3(BJ)": -34.4, "rev-vdW-DF2": -23.3, "RPBE": null}, "spread_in_decades": 11.1}, {"celsius": 250, "log10_per_second": {"r²SCAN+rVV10": -9.1, "HSE06-D3(BJ)": null, "rev-vdW-DF2": null, "RPBE": null}}]}, {"of": "Backwards from the path's end over the saddle.", "rates": [{"celsius": 25, "log10_per_second": {"r²SCAN+rVV10": -14.0, "HSE06-D3(BJ)": -21.4, "rev-vdW-DF2": -10.2, "RPBE": -10.7}, "spread_in_decades": 11.2}, {"celsius": 250, "log10_per_second": {"r²SCAN+rVV10": -2.2, "HSE06-D3(BJ)": -6.5, "rev-vdW-DF2": -0.1, "RPBE": -0.4}, "spread_in_decades": 6.4}, {"celsius": 600, "log10_per_second": {"r²SCAN+rVV10": 4.1, "HSE06-D3(BJ)": 1.5, "rev-vdW-DF2": 5.4, "RPBE": 5.2}, "spread_in_decades": 3.9}]}]}, "notes": ["CCSD(T) on a cluster gave no energy for the saddle. A closed shell or a doublet on the cluster can't stand for the slab's spin.", "ωB97M-V on a cluster gave no energy for the saddle. A closed shell or a doublet on the cluster can't stand for the slab's spin."], "states": {"about": "All of these are r²SCAN+rVV10's, unless a key names another method. An atom's number is its place in the cell, and a bonded neighbour is any atom within about 1.3 times the sum of the covalent radii, which at a saddle can be a mere contact. Energies count from the surface before the step, with any arriving gas far away. An imaginary wavenumber is from DFT's curvature along a direction that the optimiser's model gave, so its size is roughly a lower limit. An atom's moment is that within its Voronoi cell. A slab's gap and edges are those of the whole thin slab at its k-points, surface states and underside included, so they aren't the material's own. Where a molecule has no bound empty level, its LUMO is a state of its box. The dipole is the whole cell's, and is positive where its positive end is on top. Bader's charges are from VASP's smooth valence density, in basins that critic2 found, and in tests lay up to 0.23 e from those of our DFT code (about 6% of Si's, and 10% of H's). ", "in_order": [{"state": "the surface before the step", "is": "a minimum", "lengths_Å": {"Si85–O78": 1.6}, "bonded_neighbours_Å": {"O78": "Si85 1.60, Si66 1.61", "Si85": "F120 1.56, F133 1.57, O78 1.60, O77 1.61"}, "bader_charges_e": {"O78": -1.62, "Si85": 3.27}, "gap_eV": {"r²SCAN+rVV10": 6.57, "HSE06-D3(BJ)": 7.75}, "band_edges_from_the_vacuum_eV": {"r²SCAN+rVV10": {"highest_filled": -9.36, "lowest_empty": -2.79}, "HSE06-D3(BJ)": {"highest_filled": -10.33, "lowest_empty": -2.58}}, "dipole_e_Å": -0.83, "angles_deg": {"Si85–O78–Si66": 142}}, {"state": "the arriving gas", "is": "a molecule of NF₃", "lengths_Å": {"F135–N134": 1.38}, "bonded_neighbours_Å": {"N134": "F137 1.38, F136 1.38, F135 1.38", "F135": "N134 1.38"}, "bader_charges_e": {"N134": 0.9, "F135": -0.3}, "homo_lumo_gap_eV": {"r²SCAN+rVV10": 8.01, "HSE06-D3(BJ)": 9.67}}, {"state": "the path's start", "is": "a minimum", "energy_eV": -0.22, "lengths_Å": {"Si85–F135": 3.54, "O78–N134": 3.33, "F135–N134": 1.39, "Si85–O78": 1.6}, "bonded_neighbours_Å": {"O78": "Si85 1.60, Si66 1.61", "Si85": "F120 1.56, F133 1.57, O78 1.60, O77 1.61", "N134": "F137 1.38, F136 1.38, F135 1.39", "F135": "N134 1.39"}, "bader_charges_e": {"O78": -1.62, "Si85": 3.27, "N134": 0.9, "F135": -0.3, "sum over the atoms from the gas": 0.0}, "gap_eV": {"r²SCAN+rVV10": 6.33, "HSE06-D3(BJ)": 7.58}, "dipole_e_Å": -0.87}, {"state": "the saddle", "is": "a saddle", "energy_eV": 1.9, "lengths_Å": {"Si85–F135": 1.64, "O78–N134": 2.24, "F135–N134": 2.57, "Si85–O78": 1.75}, "angles_deg": {"N134–F135–Si85": 92, "O78–Si85–F135": 88, "F135–N134–O78": 58, "Si85–O78–N134": 101}, "bonded_neighbours_Å": {"O78": "Si66 1.66, Si85 1.75", "Si85": "F120 1.61, F133 1.62, F135 1.64, O77 1.73, O78 1.75", "N134": "F136 1.30, F137 1.30", "F135": "Si85 1.64"}, "bader_charges_e": {"O78": -1.38, "Si85": 3.29, "N134": 0.92, "F135": -0.84, "sum over the atoms from the gas": -0.35}, "moments_muB": {"cell": 0.0, "N134": 0.19, "O78": -0.13}, "gap_eV": {"r²SCAN+rVV10": 0.58, "HSE06-D3(BJ)": 1.42}, "dipole_e_Å": -0.45}, {"state": "the path's end", "is": "a minimum", "energy_eV": 0.24, "lengths_Å": {"Si85–F135": 1.56, "O78–N134": 1.38, "F135–N134": 2.97, "Si85–O78": 3.08}, "bonded_neighbours_Å": {"O78": "N134 1.38, Si66 1.68", "Si85": "F120 1.56, F135 1.56, F133 1.57, O77 1.62", "N134": "O78 1.38, F137 1.38, F136 1.39", "F135": "Si85 1.56"}, "bader_charges_e": {"O78": -0.94, "Si85": 3.28, "N134": 0.73, "F135": -0.83, "sum over the atoms from the gas": -0.71}, "gap_eV": {"r²SCAN+rVV10": 6.01, "HSE06-D3(BJ)": 7.22}, "dipole_e_Å": -0.93}]}, "structures": {"about": "Positions in Å of the reacting groups and the atoms that hold them, with the vacuum along +z. The minima and saddles are r²SCAN+rVV10's. The slab is periodic in its plane, so two bonded atoms may be printed a cell apart."}, "notes_on_the_results": {"doubts": ["Its highest filled level lies at its back."]}, "run_times": ["search for the lowest product with the learned potential PET-MAD and D3(BJ), 2 runs (137 atoms): 438 to 443 s each on 16 vCPUs (AMD EPYC, Intel Xeon).", "search for the step's paths with the learned potential PET-MAD and D3(BJ) (137 atoms): 3,407 s on 16 vCPUs (AMD EPYC).", "starts for a second search with the learned potential PET-MAD and D3(BJ) (137 atoms): 883 s on 8 vCPUs (AMD EPYC).", "searches for saddles and their ends with a learned potential, and not DFT (137 atoms): 82 s on one shared H100.", "first guesses at the step's saddles with the learned potential PET-MAD and D3(BJ) (137 atoms): 483 s on 16 vCPUs (Intel Xeon).", "relaxations with a learned potential, and not DFT (137 atoms): 32 s on one shared H100.", "checks of the proposed structures with the learned potential PET-MAD and D3(BJ) (137 atoms): 21 s on 8 vCPUs (AMD EPYC).", "single points of a molecule or a capped cluster in HSE06-D3(BJ), ωB97M-V, r²SCAN+rVV10, in a triple-zeta basis, in PySCF, 4 runs (4 to 14 atoms): 16 to 148 s each on 8 vCPUs (AMD EPYC, Intel Xeon).", "CCSD(T) of a molecule or a capped cluster in a triple-zeta basis, with MP2 in a quadruple-zeta one, in PySCF, 2 runs (4 to 10 atoms): 25 to 114 s each on 8 vCPUs (AMD EPYC).", "CCSD(T) of a molecule or a capped cluster in a triple-zeta basis, with MP2 in a quadruple-zeta one, in PySCF, 2 runs (14 atoms): 1,137 to 1,264 s each on 16 vCPUs (AMD EPYC)."]}